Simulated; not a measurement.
{"formula": "Y2MgCu2", "space_group": "Cmmm", "property": "optical response and colour of a metal", "method": {"name": "r²SCAN", "program": "dft", "known_error": "In our tests on 21 metals, its reflectance near 633 nm missed the measured one by 4 percentage points in the median, but by 19 to 28 in copper, TiN and AuAl₂, and in an earlier test by 38 in VN."}, "notes": ["The spectrum is that of independent particles, without local fields or spin–orbit coupling. The free electrons' damping isn't calculated, but taken as 0.1 eV. The transitions between bands are smeared by 0.1 eV, and their lifetimes, which would smooth peaks and dips, are left out.", "A reflectance is a flat surface's at normal incidence, and the colour is that of its mirror reflection in daylight. They and ε are means over polarisations. The film is free-standing and has that mean ε, and the sunlight is AM1.5G. The sphere is far smaller than the wavelength, and a value for a range is a mean over photon energy.", "r²SCAN puts the filled d bands of Cu too high, so any transitions from them begin too low, in a true metal by some tenths of an eV.", "The lowest plasmon is taken as the first energy at which ε₁ rises through zero with an ε₂ under 2, or under 5 if that zero is sharp. The strongest peak of energy loss can lie far higher. Over 8 eV ε₁ often grazes zero, so the plasmon can be many eV wide, and another zero could have counted. Its energy hasn't been tested against measurement."], "values": {"unscreened_plasma_energy_of_free_electrons_eV": 4.15, "least_unscreened_plasma_energy_over_polarisations_eV": 2.6, "polarisation_of_plasmon_and_onset": "along a", "lowest_plasmon_eV": 12.12, "interband_onset_eV": null, "reflectance_percent": {"450 nm": 54, "550 nm": 57, "633 nm": 57, "650 nm": 59}, "permittivity_at_633_nm": {"ε1": -5.4, "ε2": 12}, "interband_ε2": {"0.5 eV": 84, "0.75 eV": 62, "1 eV": 34, "1.25 eV": 21, "1.5 eV": 15, "2 eV": 12, "3 eV": 7.9, "5 eV": 6.4}, "plasmonic_quality_−ε1/ε2_at_633_nm": 0.46, "colour_CIELAB": {"L*": 79, "a*": -1, "b*": 3, "C*": 3}, "sunlight_absorbed_by_an_opaque_piece_percent": 35, "daylight_through_a_10_nm_film_percent": 35, "width_of_hyperbolic_range_eV": 0.0, "absorption_of_a_small_sphere_in_water_um2_per_um3": {"400 to 700 nm": 26, "700 to 1350 nm": 5.9}, "mean_interband_ε2_from_800_to_2500_nm": 40}, "structure": {"cell": {"a": 4.214, "b": 14.289, "c": 3.637}, "sites": [["Y", "4i", 0, 0.1378, 0], ["Mg", "2c", 0.5, 0, 0.5], ["Cu", "4j", 0, 0.2992, 0.5]], "relaxed_in": "r²SCAN", "starting_structure": "a calculated one from the Alexandria database"}, "ground_state": {"method": "r²SCAN", "program": "dft", "energy_above_hull_meV_per_atom": 0, "magnetic_order": "none"}, "notes_on_the_results": {"notes": ["The free electrons' plasma energy is 4.15 eV (4.8 along a, 2.6 along b and 4.6 along c). The plasmon is given for light polarised along a, where the crystal conducts best. That polarisation's ε₁ first rises through zero at 4.13 eV, but with an ε₂ of 4.2 that is too damped to count as a plasmon. With such a loss a zero counts only if its width is under a fifth of its energy, and this one's width is 1.35 eV. The lowest zero that is sharp, or has little loss, is the plasmon at 12.12 eV.", "Up to 8 eV, the mean ε₂ of the transitions between bands has a local peak of 6.4 at 5.0 eV. For light polarised along a, the ε₂ of the transitions between bands is already over 1 at 0.3 eV, the lowest energy that is looked at, so no onset is given. A clear window, in which it stays under 1 just above the plasmon, is looked for only where the plasmon lies under 5 eV.", "At 633 nm, depending on the polarisation, it reflects 54% along a, 57% along b and 61% along c, a contrast of 7 points.", "The absorption of a small sphere of it in water has no strong, clear peak between 0.5 and 5 eV, but rises to 72 μm² per μm³ by 5 eV. The sphere's plasmon needs ε₁ near −3.5 and a small ε₂.", "From 4.14 eV to 4.96 eV, ε₁ is negative for one polarisation and positive for another, and that is the widest of several such stretches. But to count as hyperbolic it has to be larger in size than ε₂ in both, and no such range is 0.05 eV wide. Within that stretch it comes nearest at 4.58 eV, where ε is 0.86 + 6.1i along a, 1.9 + 4.6i along b and −1.9 + 4.6i along c."]}, "run_times": {"this_property": ["r²SCAN single point with independent-particle optics (5 atoms, 576 k-points, 288-point k-mesh for the optics, 80 bands, k·p interpolation between the k-points): 56 s on 4 vCPUs (AMD EPYC)."]}}